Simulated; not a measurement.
{"formula": "Mn2AsO6", "space_group": "P4_2/mnm", "property": "plasma frequency and Fermi velocity", "method": {"name": "r²SCAN+U (U = 1.7 eV on Mn)", "program": "The DFT code and BoltzTraP2 26.3.1", "known_error": "In our tests on 28 metals, its plasma frequencies missed the measured ones by 13% in the median and were mostly too high, most of all in the magnets Fe and FeSn, at 1.7 and 2.6 times the measured."}, "notes": ["BoltzTraP2 interpolated the bands from 1903 irreducible k-points. The sums over the Fermi surface are at 300 K, without spin–orbit coupling. The plasma frequency is Drude's, unscreened. All electrons are taken to have one mean free path λ, which isn't calculated. Correlations that make electrons heavier are left out.", "These figures depend on the U, and this method can leave a real Mott insulator metallic.", "These are the figures of the magnetic order that is given, and can change much with that order.", "The remaining notes are on the crystal's structure and ground state.", "Another structure of this formula, one from Alexandria in space group P321, lies 9 meV per atom below the crystal.", "r²SCAN+U can choose the wrong magnetic order, or give one to a crystal that really has none."], "caution": "Some of these results are doubtful; see the notes after them.", "structure": {"cell": {"a": 4.476, "c": 8.671}, "sites": [["Mn", "4e", 0, 0, 0.3338], ["As", "2a", 0, 0, 0], ["O", "4f", 0.2974, 0.2974, 0], ["O", "8j", 0.3121, 0.3121, 0.3398]], "relaxed_in": "r²SCAN+U (U = 1.7 eV on Mn)", "starting_structure": "a calculated one from the Alexandria database"}, "values": {"plasma_frequency_eV": 1.21, "rms_fermi_velocity_1e5_m_per_s": 1.9, "resistivity_times_mean_free_path_1e-16_ohm_m2": 70.0, "lowest_plasma_frequency_eV": 0.77, "highest_plasma_frequency_eV": 1.37, "resistivity_times_mean_free_path_along_best_axis_1e-16_ohm_m2": 55.5, "resistivity_times_mean_free_path_along_worst_axis_1e-16_ohm_m2": 147, "spin_polarisation_of_current_percent": 100}, "ground_state": {"method": "r²SCAN+U", "program": "dft", "energy_above_hull_meV_per_atom": 26, "magnetic_order": "ferromagnetic"}, "notes_on_the_results": {"notes": ["The plasma frequency is 1.37 eV in the ab plane and 0.77 along c, with a root mean square of 1.21.", "The resistivity times λ is 55.5 × 10⁻¹⁶ Ω m² in the ab plane and 147 along c, with a harmonic mean of 70.0.", "The mean plasma frequency is 1.21 eV for the majority spin and 0.00 eV for the minority spin, which add in squares. In these sums the two spins have 0.15 and 0.00 states per eV and atom. With one relaxation time, the current's spin polarisation is 100%, in favour of the majority spin.", "In this method it has few carriers, whose number rests on a slight overlap of the bands, so these figures are only rough.", "The remaining notes are on the crystal's structure and ground state.", "The crystal comes out as a metal with its U, which suits insulators: a U favours moments, and an order of charges or orbitals that would open a gap can be missed."]}, "run_times": {"this_property": ["r²SCAN+U single point with band energies, 13 runs (18 atoms, 512 k-points, spin-polarised): from 18 s (bands at 126 k-points) to 60 s (bands at 320 k-points) on 16 vCPUs, summing to 8.6 min.", "BoltzTraP2, band interpolation and Boltzmann transport, 5 runs (18 atoms, 5 bands): from 3 s (56 irreducible k-points) to 35 s (1,903 irreducible k-points) on 4 vCPUs (AMD EPYC), summing to 53 s.", "Together these used 2.4 vCPU-hours."]}}